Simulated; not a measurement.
{"formula": "SrAuIn2", "space_group": "P2_1/m", "property": "electric field gradients and quadrupole couplings", "method": {"name": "r²SCAN", "program": "dft", "known_error": "These runs use's own PAW data, which differ from the ground state's."}, "notes": ["The gradients are for atoms at rest. Vzz is the tensor's principal value of largest size. A coupling is the size of eQVzz/h, for the isotope's tabulated quadrupole moment Q (Stone, IAEA, INDC(NDS)-0833, 2021). A site's number counts its element's sites in the structure's order.", "Spin–orbit coupling is left out, which can move the gradients at and beside Au and In. In our tests it moved some heavy elements' by next to nothing, and Bi's in Bi₂Se₃ by over half.", "At Sr, In1 and In2, a coarser mesh of k-points may change the gradient by up to a quarter, or by 0.04 × 10²¹ V/m² where it is small."], "caution": "Some of these results are doubtful; see the notes after them.", "values": {"sites": {"Sr": {"Vzz_1e21_V_per_m2": 2.79, "asymmetry": 0.96, "isotope": "87Sr", "quadrupole_coupling_size_MHz": 20.6, "highest_NQR_line_MHz": 3.16}, "Au": {"Vzz_1e21_V_per_m2": 13.5, "asymmetry": 0.5, "Vzz_axis": "along b", "isotope": "197Au", "quadrupole_coupling_size_MHz": 178, "highest_NQR_line_MHz": 92.8}, "In1": {"Vzz_1e21_V_per_m2": 4.33, "asymmetry": 0.84, "isotope": "115In", "quadrupole_coupling_size_MHz": 80.9, "highest_NQR_line_MHz": 12.7}, "In2": {"Vzz_1e21_V_per_m2": -13.0, "asymmetry": 0.58, "isotope": "115In", "quadrupole_coupling_size_MHz": 243, "highest_NQR_line_MHz": 39.3}}}, "structure": {"cell": {"a": 5.405, "b": 4.916, "c": 8.364, "beta": 96.2}, "sites": [["Sr", "2e", 0.0232, 0.25, 0.197], ["Au", "2e", 0.1837, 0.25, 0.6064], ["In", "2e", 0.486, 0.25, 0.9052], ["In", "2e", 0.6728, 0.25, 0.5551]], "relaxed_in": "r²SCAN", "starting_structure": "a calculated one from the Alexandria database"}, "ground_state": {"method": "r²SCAN", "program": "dft", "energy_above_hull_meV_per_atom": 77, "magnetic_order": "none"}, "notes_on_the_results": {"notes": ["By Löwdin's projections in the DFT code, Au's d orbitals hold 9.65 electrons, and dxy + dx²−y² − (dxz + dyz)/2 − dz² is −0.02, with z along the axis of Vzz. These counts move charge from anions to cations, so they compare only between sites with like neighbours, and to about 0.03 electron. A positive imbalance makes Vzz more positive, but uneven p orbitals, which aren't counted, often outweigh it.", "The gradient at Au is less sure than the known error says. Those of linear gold(I) were 11 to 38% too small, and those of square-planar gold(III) up to 1.9 mm/s off, most of all where the measured one is near zero.", "Where the asymmetry is near 1, Vzz's sign and axis say little.", "The remaining notes are on the crystal's structure and ground state.", "Another structure of this formula, one built by analogy with a form of CaAuIn₂, in space group Cmcm, lies 71 meV per atom below the crystal."]}, "run_times": {"this_property": ["r²SCAN single point with electric field gradients (8 atoms, 1,872 k-points): 55 s on 16 vCPUs (Intel Xeon).", "r²SCAN single point with electric field gradients on a coarser k-mesh as a check (8 atoms, 858 k-points): 86 s on 4 vCPUs (Intel Xeon).", "r²SCAN single point (8 atoms, 400 k-points): 20 s on 16 vCPUs (Intel Xeon).", "Together these used 26 vCPU-minutes."]}}